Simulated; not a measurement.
{"series": "addition to dangling bonds, as the face changes (reaction: C₂H₂(g) → C₂H₂*; crystal: 4H-SiC; cover of the other sites: H)", "what_changes": "the face", "about": "These values are gathered from the members' own records, and the series may have further members that aren't given here. A pair of members is compared in the methods that have both. The methods disagree on it if two put it in opposite orders, each by more than any stated margin, and it's otherwise too close to tell if one is within that margin. Signs are counted likewise. A percentage is null where the mean size is within the margin. Agreement between methods doesn't show that they're right.", "quantities": [{"quantity": "the barrier from the lowest earlier minimum on the surface to the saddle, in eV", "methods_and_checks": ["Plane-wave PAW DFT on slabs in the DFT code, with no zero-point terms. A learned potential proposed the structures, r²SCAN+rVV10 converged them, and any other method is a single point on those. This sort of step missed our check against measurements. Against the measured activation energy of acetylene's sticking on Si(001), with zero-point terms added and the lowest of our mechanisms, r²SCAN+rVV10 was 0.50 eV too low (311% of its size). On the same structures the error was 0.48 eV (302%) in HSE06-D3(BJ), 0.41 eV (255%) in rev-vdW-DF2, 0.01 eV (6%) in RPBE. An apparent activation energy of sticking is only a rough measure of the saddle's energy from the gas. RPBE has no dispersion term, so can put a state that dispersion binds, as it does a large adsorbed molecule, far too high. The methods' agreement is therefore also counted without it."], "members": [{"member": "(000-1) with bilayer steps, at two neighbouring atoms of a step's edge (bare Si and bare Si)", "note": "Its own record lists a doubt. Its barrier counts from a state that already has one of the new bonds, so its saddle is only the later part's.", "r²SCAN+rVV10": 0.16, "HSE06-D3(BJ)": 0.14, "rev-vdW-DF2": 0.09, "RPBE": 0.13, "ωB97M-V": 0.2}, {"member": "(000-1), at two neighbouring top atoms (bare C and bare C)", "note": "Its own record lists a doubt.", "r²SCAN+rVV10": 0.13, "HSE06-D3(BJ)": 0.15, "rev-vdW-DF2": 0.06, "RPBE": 0.35}, {"member": "(0001) with bilayer steps, at two neighbouring atoms of a step's edge (bare C and bare C)", "note": "Its own record lists a doubt.", "r²SCAN+rVV10": 0.32, "HSE06-D3(BJ)": 0.34, "rev-vdW-DF2": 0.29, "RPBE": 0.54, "ωB97M-V": 0.48}, {"member": "(0001), at two neighbouring top atoms (bare Si and bare Si)", "note": "A path with no barrier was found."}], "agreement": {"margin": 0.03, "all methods but RPBE": {"on_each_member's_sign": {"agree": 3, "disagree": 0}, "on_each_pair's_order": {"agree": 2, "disagree": 0, "too_close_to_tell": 1}}, "all methods": {"on_each_member's_sign": {"agree": 3, "disagree": 0}, "on_each_pair's_order": {"agree": 2, "disagree": 0, "too_close_to_tell": 1}}, "HSE06-D3(BJ) against r²SCAN+rVV10": {"on_each_member's_sign": {"agree": 3, "disagree": 0}, "on_each_pair's_order": {"agree": 2, "disagree": 0, "too_close_to_tell": 1}, "mean_difference": 0.00667, "mean_absolute_difference_as_percent_of_the_mean_size": 9.8, "mean_absolute_difference_in_changes_between_members_as_percent_of_their_mean_size": 21.1}, "rev-vdW-DF2 against r²SCAN+rVV10": {"on_each_member's_sign": {"agree": 3, "disagree": 0}, "on_each_pair's_order": {"agree": 2, "disagree": 0, "too_close_to_tell": 1}, "mean_difference": -0.0567, "mean_absolute_difference_as_percent_of_the_mean_size": 27.9, "mean_absolute_difference_in_changes_between_members_as_percent_of_their_mean_size": 21.1}, "ωB97M-V against r²SCAN+rVV10": {"on_each_member's_sign": {"agree": 2, "disagree": 0}, "on_each_pair's_order": {"agree": 1, "disagree": 0}, "mean_difference": 0.1, "mean_absolute_difference_as_percent_of_the_mean_size": 41.7, "mean_absolute_difference_in_changes_between_members_as_percent_of_their_mean_size": 75.0}, "RPBE against r²SCAN+rVV10": {"on_each_member's_sign": {"agree": 3, "disagree": 0}, "on_each_pair's_order": {"agree": 2, "disagree": 0, "too_close_to_tell": 1}, "mean_difference": 0.137, "mean_absolute_difference_as_percent_of_the_mean_size": 77.0, "mean_absolute_difference_in_changes_between_members_as_percent_of_their_mean_size": 131.6}}}, {"quantity": "the largest rise on the whole way from the reactants to the products, any desorption included, in eV", "methods_and_checks": ["Plane-wave PAW DFT on slabs in the DFT code, with no zero-point terms. A learned potential proposed the structures, r²SCAN+rVV10 converged them, and any other method is a single point on those. This sort of step missed our check against measurements. Against the measured activation energy of acetylene's sticking on Si(001), with zero-point terms added and the lowest of our mechanisms, r²SCAN+rVV10 was 0.50 eV too low (311% of its size). On the same structures the error was 0.48 eV (302%) in HSE06-D3(BJ), 0.41 eV (255%) in rev-vdW-DF2, 0.01 eV (6%) in RPBE. An apparent activation energy of sticking is only a rough measure of the saddle's energy from the gas. RPBE has no dispersion term, so can put a state that dispersion binds, as it does a large adsorbed molecule, far too high. The methods' agreement is therefore also counted without it."], "members": [{"member": "(000-1) with bilayer steps, at two neighbouring atoms of a step's edge (bare Si and bare Si)", "note": "Its own record lists a doubt. Its barrier counts from a state that already has one of the new bonds, so its saddle is only the later part's.", "r²SCAN+rVV10": 0.16, "HSE06-D3(BJ)": 0.14, "rev-vdW-DF2": 0.09, "RPBE": 0.17, "ωB97M-V": 0.2}, {"member": "(000-1), at two neighbouring top atoms (bare C and bare C)", "note": "Its own record lists a doubt.", "r²SCAN+rVV10": 0.13, "HSE06-D3(BJ)": 0.15, "rev-vdW-DF2": 0.06, "RPBE": 0.35}, {"member": "(0001) with bilayer steps, at two neighbouring atoms of a step's edge (bare C and bare C)", "note": "Its own record lists a doubt.", "r²SCAN+rVV10": 0.32, "HSE06-D3(BJ)": 0.34, "rev-vdW-DF2": 0.29, "RPBE": 0.61, "ωB97M-V": 0.48}, {"member": "(0001), at two neighbouring top atoms (bare Si and bare Si)", "note": "No saddle was found. Its own record lists a doubt.", "r²SCAN+rVV10": 0.0}], "agreement": {"margin": 0.03, "all methods but RPBE": {"on_each_member's_sign": {"agree": 3, "disagree": 0}, "on_each_pair's_order": {"agree": 2, "disagree": 0, "too_close_to_tell": 1}}, "all methods": {"on_each_member's_sign": {"agree": 3, "disagree": 0}, "on_each_pair's_order": {"agree": 2, "disagree": 0, "too_close_to_tell": 1}}, "HSE06-D3(BJ) against r²SCAN+rVV10": {"on_each_member's_sign": {"agree": 3, "disagree": 0}, "on_each_pair's_order": {"agree": 2, "disagree": 0, "too_close_to_tell": 1}, "mean_difference": 0.00667, "mean_absolute_difference_as_percent_of_the_mean_size": 9.8, "mean_absolute_difference_in_changes_between_members_as_percent_of_their_mean_size": 21.1}, "rev-vdW-DF2 against r²SCAN+rVV10": {"on_each_member's_sign": {"agree": 3, "disagree": 0}, "on_each_pair's_order": {"agree": 2, "disagree": 0, "too_close_to_tell": 1}, "mean_difference": -0.0567, "mean_absolute_difference_as_percent_of_the_mean_size": 27.9, "mean_absolute_difference_in_changes_between_members_as_percent_of_their_mean_size": 21.1}, "ωB97M-V against r²SCAN+rVV10": {"on_each_member's_sign": {"agree": 2, "disagree": 0}, "on_each_pair's_order": {"agree": 1, "disagree": 0}, "mean_difference": 0.1, "mean_absolute_difference_as_percent_of_the_mean_size": 41.7, "mean_absolute_difference_in_changes_between_members_as_percent_of_their_mean_size": 75.0}, "RPBE against r²SCAN+rVV10": {"on_each_member's_sign": {"agree": 3, "disagree": 0}, "on_each_pair's_order": {"agree": 2, "disagree": 0, "too_close_to_tell": 1}, "mean_difference": 0.173, "mean_absolute_difference_as_percent_of_the_mean_size": 85.2, "mean_absolute_difference_in_changes_between_members_as_percent_of_their_mean_size": 147.4}}}, {"quantity": "the saddle's energy from the gas, in eV", "methods_and_checks": ["Plane-wave PAW DFT on slabs in the DFT code, with no zero-point terms. A learned potential proposed the structures, r²SCAN+rVV10 converged them, and any other method is a single point on those. This sort of step missed our check against measurements. Against the measured activation energy of acetylene's sticking on Si(001), with zero-point terms added and the lowest of our mechanisms, r²SCAN+rVV10 was 0.50 eV too low (311% of its size). On the same structures the error was 0.48 eV (302%) in HSE06-D3(BJ), 0.41 eV (255%) in rev-vdW-DF2, 0.01 eV (6%) in RPBE. An apparent activation energy of sticking is only a rough measure of the saddle's energy from the gas. RPBE has no dispersion term, so can put a state that dispersion binds, as it does a large adsorbed molecule, far too high. The methods' agreement is therefore also counted without it."], "members": [{"member": "(000-1) with bilayer steps, at two neighbouring atoms of a step's edge (bare Si and bare Si)", "note": "Its own record lists a doubt. Its barrier counts from a state that already has one of the new bonds, so its saddle is only the later part's. The program warned of one of its states in RPBE.", "r²SCAN+rVV10": -0.15, "HSE06-D3(BJ)": -0.18, "rev-vdW-DF2": -0.17, "RPBE": 0.17, "ωB97M-V": -0.09}, {"member": "(000-1), at two neighbouring top atoms (bare C and bare C)", "note": "Its own record lists a doubt.", "r²SCAN+rVV10": -0.1, "HSE06-D3(BJ)": -0.13, "rev-vdW-DF2": -0.17, "RPBE": 0.36}, {"member": "(0001) with bilayer steps, at two neighbouring atoms of a step's edge (bare C and bare C)", "note": "Its own record lists a doubt.", "r²SCAN+rVV10": 0.12, "HSE06-D3(BJ)": 0.07, "rev-vdW-DF2": 0.09, "RPBE": 0.61, "ωB97M-V": 0.23}, {"member": "(0001), at two neighbouring top atoms (bare Si and bare Si)", "note": "A path with no barrier was found."}], "agreement": {"margin": 0.03, "all methods but RPBE": {"on_each_member's_sign": {"agree": 3, "disagree": 0}, "on_each_pair's_order": {"agree": 2, "disagree": 0, "too_close_to_tell": 1}}, "all methods": {"on_each_member's_sign": {"agree": 1, "disagree": 2}, "on_each_pair's_order": {"agree": 2, "disagree": 0, "too_close_to_tell": 1}}, "HSE06-D3(BJ) against r²SCAN+rVV10": {"on_each_member's_sign": {"agree": 3, "disagree": 0}, "on_each_pair's_order": {"agree": 3, "disagree": 0}, "mean_difference": -0.0367, "mean_absolute_difference_as_percent_of_the_mean_size": 29.7, "mean_absolute_difference_in_changes_between_members_as_percent_of_their_mean_size": 7.4}, "rev-vdW-DF2 against r²SCAN+rVV10": {"on_each_member's_sign": {"agree": 3, "disagree": 0}, "on_each_pair's_order": {"agree": 2, "disagree": 0, "too_close_to_tell": 1}, "mean_difference": -0.04, "mean_absolute_difference_as_percent_of_the_mean_size": 32.4, "mean_absolute_difference_in_changes_between_members_as_percent_of_their_mean_size": 18.5}, "ωB97M-V against r²SCAN+rVV10": {"on_each_member's_sign": {"agree": 2, "disagree": 0}, "on_each_pair's_order": {"agree": 1, "disagree": 0}, "mean_difference": 0.085, "mean_absolute_difference_as_percent_of_the_mean_size": 63.0, "mean_absolute_difference_in_changes_between_members_as_percent_of_their_mean_size": 18.5}, "RPBE against r²SCAN+rVV10": {"on_each_member's_sign": {"agree": 1, "disagree": 2}, "on_each_pair's_order": {"agree": 3, "disagree": 0}, "mean_difference": 0.423, "mean_absolute_difference_as_percent_of_the_mean_size": 343.2, "mean_absolute_difference_in_changes_between_members_as_percent_of_their_mean_size": 63.0}}}, {"quantity": "the adsorption energy, in eV", "methods_and_checks": ["Plane-wave PAW DFT on slabs in the DFT code, with no zero-point terms. A learned potential proposed the structures, r²SCAN+rVV10 converged them, and any other method is a single point on those. This sort of step missed our check against measurements. Against the measured activation energy of acetylene's sticking on Si(001), with zero-point terms added and the lowest of our mechanisms, r²SCAN+rVV10 was 0.50 eV too low (311% of its size). On the same structures the error was 0.48 eV (302%) in HSE06-D3(BJ), 0.41 eV (255%) in rev-vdW-DF2, 0.01 eV (6%) in RPBE. An apparent activation energy of sticking is only a rough measure of the saddle's energy from the gas. RPBE has no dispersion term, so can put a state that dispersion binds, as it does a large adsorbed molecule, far too high. The methods' agreement is therefore also counted without it."], "members": [{"member": "(000-1) with bilayer steps, at two neighbouring atoms of a step's edge (bare Si and bare Si)", "note": "Its own record lists a doubt. Its barrier counts from a state that already has one of the new bonds, so its saddle is only the later part's. The program warned of one of its states in rev-vdW-DF2 and RPBE.", "r²SCAN+rVV10": -0.17, "HSE06-D3(BJ)": -0.2, "rev-vdW-DF2": -0.16, "RPBE": 0.03, "ωB97M-V": -0.17}, {"member": "(000-1), at two neighbouring top atoms (bare C and bare C)", "note": "Its own record lists a doubt.", "r²SCAN+rVV10": -0.22, "HSE06-D3(BJ)": -0.28, "rev-vdW-DF2": -0.23, "RPBE": 0.01}, {"member": "(0001) with bilayer steps, at two neighbouring atoms of a step's edge (bare C and bare C)", "note": "Its own record lists a doubt.", "r²SCAN+rVV10": -0.2, "HSE06-D3(BJ)": -0.26, "rev-vdW-DF2": -0.2, "RPBE": 0.08, "ωB97M-V": -0.25}], "agreement": {"margin": 0.03, "all methods but RPBE": {"on_each_member's_sign": {"agree": 3, "disagree": 0}, "on_each_pair's_order": {"agree": 1, "disagree": 0, "too_close_to_tell": 2}}, "all methods": {"on_each_member's_sign": {"agree": 0, "disagree": 1, "too_close_to_tell": 2}, "on_each_pair's_order": {"agree": 0, "disagree": 1, "too_close_to_tell": 2}}, "HSE06-D3(BJ) against r²SCAN+rVV10": {"on_each_member's_sign": {"agree": 3, "disagree": 0}, "on_each_pair's_order": {"agree": 1, "disagree": 0, "too_close_to_tell": 2}, "mean_difference": -0.05, "mean_absolute_difference_as_percent_of_the_mean_size": 25.4, "mean_absolute_difference_in_changes_between_members_as_percent_of_their_mean_size": 60.0}, "rev-vdW-DF2 against r²SCAN+rVV10": {"on_each_member's_sign": {"agree": 3, "disagree": 0}, "on_each_pair's_order": {"agree": 1, "disagree": 0, "too_close_to_tell": 2}, "mean_difference": 0.0, "mean_absolute_difference_as_percent_of_the_mean_size": 3.4, "mean_absolute_difference_in_changes_between_members_as_percent_of_their_mean_size": 40.0}, "ωB97M-V against r²SCAN+rVV10": {"on_each_member's_sign": {"agree": 2, "disagree": 0}, "on_each_pair's_order": {"agree": 0, "disagree": 0, "too_close_to_tell": 1}, "mean_difference": -0.025, "mean_absolute_difference_as_percent_of_the_mean_size": 13.5, "mean_absolute_difference_in_changes_between_members_as_percent_of_their_mean_size": null}, "RPBE against r²SCAN+rVV10": {"on_each_member's_sign": {"agree": 0, "disagree": 1, "too_close_to_tell": 2}, "on_each_pair's_order": {"agree": 0, "disagree": 0, "too_close_to_tell": 3}, "mean_difference": 0.237, "mean_absolute_difference_as_percent_of_the_mean_size": 120.3, "mean_absolute_difference_in_changes_between_members_as_percent_of_their_mean_size": 160.0}}}, {"quantity": "the reaction energy, in eV", "methods_and_checks": ["Plane-wave PAW DFT on slabs in the DFT code, with no zero-point terms. A learned potential proposed the structures, r²SCAN+rVV10 converged them, and any other method is a single point on those. This sort of step missed our check against measurements. Against the measured activation energy of acetylene's sticking on Si(001), with zero-point terms added and the lowest of our mechanisms, r²SCAN+rVV10 was 0.50 eV too low (311% of its size). On the same structures the error was 0.48 eV (302%) in HSE06-D3(BJ), 0.41 eV (255%) in rev-vdW-DF2, 0.01 eV (6%) in RPBE. An apparent activation energy of sticking is only a rough measure of the saddle's energy from the gas. RPBE has no dispersion term, so can put a state that dispersion binds, as it does a large adsorbed molecule, far too high. The methods' agreement is therefore also counted without it."], "members": [{"member": "(000-1) with bilayer steps, at two neighbouring atoms of a step's edge (bare Si and bare Si)", "note": "Its own record lists a doubt. Its barrier counts from a state that already has one of the new bonds, so its saddle is only the later part's. The program warned of one of its states in RPBE.", "r²SCAN+rVV10": -4.04, "HSE06-D3(BJ)": -4.34, "rev-vdW-DF2": -3.98, "RPBE": -3.32, "ωB97M-V": -4.41}, {"member": "(000-1), at two neighbouring top atoms (bare C and bare C)", "note": "Its own record lists a doubt.", "r²SCAN+rVV10": -4.38, "HSE06-D3(BJ)": -4.75, "rev-vdW-DF2": -4.57, "RPBE": -3.85}, {"member": "(0001) with bilayer steps, at two neighbouring atoms of a step's edge (bare C and bare C)", "note": "Its own record lists a doubt.", "r²SCAN+rVV10": -3.97, "HSE06-D3(BJ)": -4.37, "rev-vdW-DF2": -4.17, "RPBE": -3.37, "ωB97M-V": -4.33}, {"member": "(0001), at two neighbouring top atoms (bare Si and bare Si)", "note": "Its own record lists a doubt.", "r²SCAN+rVV10": -4.37, "HSE06-D3(BJ)": -4.68, "rev-vdW-DF2": -4.31, "RPBE": -3.66, "ωB97M-V": -4.74}], "agreement": {"margin": 0.03, "all methods but RPBE": {"on_each_member's_sign": {"agree": 4, "disagree": 0}, "on_each_pair's_order": {"agree": 4, "disagree": 1, "too_close_to_tell": 1}}, "all methods": {"on_each_member's_sign": {"agree": 4, "disagree": 0}, "on_each_pair's_order": {"agree": 4, "disagree": 1, "too_close_to_tell": 1}}, "HSE06-D3(BJ) against r²SCAN+rVV10": {"on_each_member's_sign": {"agree": 4, "disagree": 0}, "on_each_pair's_order": {"agree": 4, "disagree": 0, "too_close_to_tell": 2}, "mean_difference": -0.345, "mean_absolute_difference_as_percent_of_the_mean_size": 8.2, "mean_absolute_difference_in_changes_between_members_as_percent_of_their_mean_size": 23.1}, "rev-vdW-DF2 against r²SCAN+rVV10": {"on_each_member's_sign": {"agree": 4, "disagree": 0}, "on_each_pair's_order": {"agree": 4, "disagree": 1, "too_close_to_tell": 1}, "mean_difference": -0.0675, "mean_absolute_difference_as_percent_of_the_mean_size": 3.0, "mean_absolute_difference_in_changes_between_members_as_percent_of_their_mean_size": 66.0}, "ωB97M-V against r²SCAN+rVV10": {"on_each_member's_sign": {"agree": 3, "disagree": 0}, "on_each_pair's_order": {"agree": 3, "disagree": 0}, "mean_difference": -0.367, "mean_absolute_difference_as_percent_of_the_mean_size": 8.9, "mean_absolute_difference_in_changes_between_members_as_percent_of_their_mean_size": 2.5}, "RPBE against r²SCAN+rVV10": {"on_each_member's_sign": {"agree": 4, "disagree": 0}, "on_each_pair's_order": {"agree": 4, "disagree": 1, "too_close_to_tell": 1}, "mean_difference": 0.64, "mean_absolute_difference_as_percent_of_the_mean_size": 15.3, "mean_absolute_difference_in_changes_between_members_as_percent_of_their_mean_size": 43.6}}}]}